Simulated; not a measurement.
{"formula": "Pb3O4", "space_group": "Pbam", "property": "electronic permittivity and Born charges", "method": {"name": "HSE06 perturbation theory, with the ions held, on the structure from r²SCAN", "program": "dft", "known_error": "In our tests of HSE06 on 19 crystals without moments, the electronic permittivity was typically 2% from the measured one, and at worst 35% too low."}, "notes": ["The indices and the reflectance, at normal incidence, hold well below the gap and above the vibrations, and the polarisability is by Clausius and Mossotti's relation. A single permittivity is a mean over directions, and the single index and the reflectance follow from the mean electronic permittivity. The principal indices are listed lowest first, and the birefringence is their spread.", "Tensors have x along a and y in the plane of a and b, and a Born tensor is that of the atom at its site's listed position, with a row for each direction of the field. An element's sites are numbered in the structure's order.", "The structure's stability wasn't tested in HSE06.", "The values leave out spin–orbit coupling.", "The remaining notes are on the crystal's structure and ground state.", "The gap in r²SCAN is typically 20 to 30% too narrow, by our tests."], "caution": "Some of these results are doubtful; see the notes after them.", "structure": {"cell": {"a": 6.952, "b": 9.948, "c": 3.449}, "sites": [["Pb", "2a", 0, 0, 0], ["Pb", "4h", 0.0071, 0.3099, 0.5], ["O", "4g", 0.1495, 0.1906, 0], ["O", "4h", 0.1559, 0.9078, 0.5]], "relaxed_in": "r²SCAN", "starting_structure": "a calculated one from the Materials Project"}, "values": {"electronic_permittivity": 5.52, "refractive_index": 2.35, "principal_refractive_indices": [2.223, 2.396, 2.423], "birefringence": 0.2, "reflectance_below_the_gap": 0.162, "electronic_polarisability_Å3_per_formula_unit": 17.1, "electronic_permittivity_tensor": [[4.94, 0, 0], [0, 5.74, 0], [0, 0, 5.87]], "born_charges_e": [{"site": "Pb1", "mean": 4.24, "tensor": [[2.74, 0.14, 0], [-0.04, 4.88, 0], [0, 0, 5.1]]}, {"site": "Pb2", "mean": 3.06, "tensor": [[3.38, 0.4, 0], [0.33, 2.77, 0], [0, 0, 3.01]]}, {"site": "O1", "mean": -2.56, "tensor": [[-2.15, 0.08, 0], [-0.02, -2.4, 0], [0, 0, -3.14]]}, {"site": "O2", "mean": -2.62, "tensor": [[-2.6, 0.17, 0], [0.51, -2.82, 0], [0, 0, -2.42]]}]}, "measured": ["Measured on Pb3O4 (minium, P42/mbc): refractive index 2.4 (at 589 nm).", "Measured on Pb3O4 (P42/mbc): refractive index 2.42 (at 589 nm).", "Measured on Pb3O4 (phase not stated): refractive index 2.42 (powder, at 589 nm, pigment).", "Measured on Pb3O4 (tetragonal, P42/mbc): size of the birefringence 0.01 (at 589 nm)."], "ground_state": {"method": "r²SCAN", "program": "dft", "energy_above_hull_meV_per_atom": 35, "magnetic_order": "none"}, "notes_on_the_results": {"notes": ["Where the gap without exact exchange is narrow or closed, as it is here, HSE06's electronic permittivity can be far off. In our test on PbS, as HSE06 relaxed it, it was 24% too low.", "The remaining notes are on the crystal's structure and ground state.", "The crystal lies 35 meV per atom above another structure of this formula, a measured one (COD 9012124) in space group P4_2/mbc."]}, "run_times": {"this_property": ["HSE06 single point (14 atoms, 16 k-points): 19 s on 16 vCPUs (AMD EPYC).", "HSE06 DFPT permittivity and Born charges with their ground state, 2 runs (14 atoms): 4.5 min (16 k-points) and 22 min (72 k-points) on 16 vCPUs (AMD EPYC).", "r²SCAN DFPT permittivity and Born charges with their ground state (14 atoms, 16 k-points): 55 s on 4 vCPUs (AMD EPYC).", "r²SCAN DFPT permittivity and Born charges with their ground state (14 atoms, 60 k-points, 672-point k-mesh for the field's response in a reduced basis): 1.8 min on 16 vCPUs (AMD EPYC).", "Together these used 7.8 vCPU-hours."]}}